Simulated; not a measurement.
{"material": "amorphous SiO₂/largely crystalline HfO₂ with an oxide layer of 50% B and 50% Y", "family": "dipole layers between amorphous silica and largely crystalline hafnia", "design": {"dopant": "B", "codopant": "Y", "share": 50}, "added_cations_1e14_per_cm2": {"B": 3.63, "Y": 3.63}, "method": "Learned potentials made this structure. NEP89 quenched the two films, and PET-MAD relaxed them, and then, with every mass set to 25 u, melted the middle of the stack at 5000 K, held it at 3200 K for 4.5 ps, cooled it to 1400 K in 9 ps and then to 100 K, and relaxed it. r²SCAN at 500 eV (PAW, Γ point, dipole correction) then relaxed it for up to 12 steps, towards 0.12 eV/Å. Atoms tagged 0 stayed where the potentials put them, and those tagged 2 moved as one body. The undoped stacks' and crystalline oxides' values were calculated beforehand in the DFT code, with the same PAW files. A threshold shift is the vacuum step of a blank, which is the same stack with a layer of HfO₂, less this stack's.", "check_against_measurements": "This method missed its check: for six elements, differences between mean shifts were 0.32 V off, where 0.25 was allowed and predicting no change gives 0.44. That supports a large change's direction, and not its size. The other quantities are unchecked. No measured shift was compared for B. Measured with Y alone, in other stacks: −0.14 V for 0.1 nm of its oxide, and −0.22 V for 0.7 nm (Zheng et al., IEEE Transactions on Electron Devices, 2022).", "limits": "There is no silicon channel, gate metal or fixed charge, and the layer was put at the interface by hand. The potentials have no explicit long-range electrostatics. PET-MAD's energies favour large dipoles more than r²SCAN's do, so it probably exaggerates differences between layers. The slab's free faces can set its gap. The melt's height is fixed by an assumed volume for each oxide, which the added thickness mostly repeats.", "note": "This is one small glass. Its step scatters from glass to glass by 0.6 to 1.2 V, depending on the layer, so only the mean of many is a prediction. A state's shares are as the DFT code divides it among the atoms, and another division would give other shares.", "zero_of_the_shifts": "The blank only adds HfO₂ to HfO₂, which should shift nothing, yet its vacuum step lies 0.26 ± 0.05 V from that of the stack with no layer, for an unknown cause. So the zero of these shifts is unsure by about that much, and those from the blank were mostly more negative than the measured ones. This layer's mean shift is negative from the blank and positive from the stack with no layer, so the calculation doesn't show which way it moves a threshold.", "threshold_shift_of_all_cells_V": {"mean": -0.194, "standard_error": 0.08, "cells": 128, "mean_from_the_stack_with_no_layer": 0.071}, "r2SCAN": {"vacuum_step_hafnia_less_silica_eV": -0.914, "slab_gap_eV": 4.367, "highest_filled_state_shares": {"Si": 0.0, "O": 0.95, "Hf": 0.05, "Y": 0.0, "B": 0.0}, "lowest_empty_state_shares": {"Si": 0.0, "O": 0.39, "Hf": 0.61, "Y": 0.0, "B": 0.0}, "threshold_shift_V": -0.865, "largest_force_left_eV_per_angstrom": 0.111, "dopants": {"B": {"effective_coordination_number": 2.95, "oxygen_bond_angstrom": 1.374, "share_of_its_oxygens_on_Si": 0.33, "share_of_its_oxygens_on_Hf": 0.58}, "Y": {"effective_coordination_number": 5.07, "oxygen_bond_angstrom": 2.248, "share_of_its_oxygens_on_Si": 0.17, "share_of_its_oxygens_on_Hf": 0.78}}, "Si_O_Si_bridges": 44, "oxygens_on_one_Si": 8, "O_O_bonds": 0}, "structure_from_the_learned_potentials": {"cell_angstrom": [10.5, 10.5, 29.0], "elements": "Si O O Si O O O O O O O O O O Si O O O O Si O Si O Si O O O Si O O Si O Si Si O O O O O Si O O Si Si Si Si Si O O O O O O Si Si O O O Si Si Si Si O O O O O O Si Si O O O O O Hf O O Hf Hf O O O Hf Hf O Hf O Hf O O Hf O O O O O O O O O O Hf Hf O Hf O Hf Hf Hf O O Hf O O O O O O O O Hf O O O O O O Hf O O Hf O Hf Hf O Hf O Hf Hf Hf O O O Y O O O O Y B O O O O Y B B O Y O O O B", "tags": "01100000110010110111111101010010011001101110101111100110110000110000011012222112121222122211122222122121112111112111221112112121122211112221212211111111111111111111", "positions_angstrom": [[5.218, 5.362, 8.038], [10.062, 4.226, 12.151], [7.983, 3.929, 9.202], [4.324, 3.213, 6.149], [1.137, 1.319, 5.965], [6.629, 0.207, 6.167], [0.399, 10.289, 8.119], [4.559, 6.758, 7.479], [1.143, 4.496, 9.924], [2.201, 3.696, 13.08], [2.836, 3.386, 5.507], [2.194, 7.564, 6.695], [1.095, 8.39, 9.894], [7.838, 1.337, 8.284], [1.14, 2.977, 9.367], [2.618, 8.067, 12.308], [4.456, 1.588, 6.278], [9.154, 9.193, 10.0], [6.39, 6.457, 11.685], [1.992, 2.259, 12.3], [5.273, 5.609, 9.61], [4.651, 9.558, 9.413], [4.183, 10.348, 10.724], [7.538, 1.31, 12.164], [0.028, 6.51, 5.546], [1.849, 2.212, 10.664], [10.154, 7.907, 7.7], [1.197, 8.042, 11.476], [5.563, 3.87, 5.273], [4.366, 4.037, 7.571], [0.157, 5.19, 11.037], [4.326, 9.26, 6.326], [7.028, 4.199, 5.975], [8.591, 5.423, 8.923], [8.566, 7.74, 12.263], [3.38, 8.829, 8.691], [7.637, 2.713, 6.183], [7.513, 6.654, 9.126], [7.804, 2.264, 13.416], [1.472, 2.885, 6.243], [2.221, 5.89, 14.04], [8.218, 10.333, 12.265], [6.238, 6.844, 10.103], [0.607, 7.782, 6.376], [3.139, 6.672, 12.973], [0.201, 0.11, 6.498], [9.117, 9.14, 11.657], [4.675, 6.948, 13.727], [7.407, 8.101, 14.33], [0.178, 9.113, 12.158], [5.691, 8.363, 9.878], [1.792, 2.91, 7.835], [9.182, 0.542, 6.186], [5.343, 5.714, 12.68], [8.509, 2.396, 9.341], [9.522, 5.233, 7.596], [8.041, 1.915, 10.784], [3.347, 1.41, 12.676], [10.381, 8.952, 8.932], [7.81, 1.194, 6.683], [5.103, 0.162, 6.719], [3.623, 8.076, 7.265], [9.536, 5.881, 10.129], [10.124, 2.4, 9.196], [5.194, 0.178, 8.327], [0.514, 9.245, 5.662], [6.644, 5.122, 7.27], [0.252, 3.848, 5.77], [9.777, 5.136, 6.009], [4.523, 0.384, 12.2], [0.915, 6.461, 11.707], [8.309, 4.967, 5.287], [5.984, 7.904, 16.718], [5.489, 8.501, 21.902], [5.49, 5.782, 21.718], [1.992, 7.037, 23.3], [1.991, 5.783, 21.718], [5.493, 4.576, 17.979], [8.993, 6.094, 19.609], [5.487, 1.781, 23.291], [5.891, 1.275, 12.21], [3.737, 0.488, 23.656], [3.782, 9.908, 20.05], [7.238, 9.619, 22.188], [0.239, 4.374, 22.206], [1.986, 3.256, 21.909], [3.861, 8.294, 17.703], [7.235, 2.929, 23.726], [8.986, 1.781, 23.294], [8.988, 3.26, 21.913], [9.598, 2.974, 17.708], [3.86, 3.376, 18.085], [3.829, 1.991, 19.553], [7.238, 8.183, 23.722], [1.982, 0.533, 21.705], [8.993, 5.788, 21.724], [8.985, 0.534, 21.705], [1.991, 8.503, 21.902], [0.529, 9.898, 19.803], [0.236, 2.928, 23.727], [5.487, 0.53, 21.704], [5.861, 4.47, 13.485], [3.738, 4.371, 22.198], [2.179, 0.507, 19.533], [0.141, 4.577, 20.06], [5.675, 5.691, 19.655], [3.74, 8.185, 23.721], [1.791, 5.549, 19.527], [7.684, 3.587, 17.843], [0.742, 2.914, 16.715], [0.338, 7.01, 19.668], [3.728, 4.796, 19.973], [5.49, 7.035, 23.301], [6.525, 2.107, 18.628], [7.247, 7.023, 20.005], [5.198, 10.205, 17.84], [7.235, 0.487, 23.661], [3.742, 5.74, 23.673], [4.76, 9.738, 13.28], [8.889, 8.017, 18.434], [7.416, 3.518, 15.879], [3.74, 9.62, 22.184], [7.387, 4.51, 19.965], [0.853, 4.26, 15.041], [7.24, 5.74, 23.678], [1.969, 1.717, 17.829], [8.99, 8.506, 21.91], [6.955, 9.889, 20.053], [5.513, 0.802, 19.657], [5.489, 3.256, 21.907], [0.247, 5.741, 23.681], [1.985, 1.781, 23.293], [0.019, 8.15, 16.441], [6.942, 8.542, 18.653], [5.47, 8.645, 14.79], [2.338, 7.121, 18.213], [0.24, 9.622, 22.186], [0.234, 0.487, 23.662], [8.992, 7.038, 23.306], [0.567, 8.453, 18.281], [7.238, 4.374, 22.203], [2.051, 4.302, 17.846], [3.736, 2.929, 23.722], [0.244, 8.184, 23.72], [9.098, 3.947, 14.044], [3.873, 5.635, 11.948], [3.693, 8.818, 15.766], [8.755, 6.221, 14.164], [5.788, 0.196, 15.578], [8.623, 7.306, 16.234], [0.547, 1.643, 14.387], [4.257, 2.511, 16.314], [8.474, 5.536, 17.708], [7.487, 10.01, 17.196], [1.628, 1.439, 15.21], [3.244, 0.524, 16.194], [6.262, 10.374, 16.84], [1.745, 4.587, 14.049], [5.057, 7.512, 19.078], [5.934, 2.644, 14.685], [0.676, 1.582, 13.015], [9.979, 2.118, 15.074], [2.338, 9.706, 17.867], [8.24, 7.318, 13.527]]}, "structure_after_r2SCAN": {"cell_angstrom": [10.5, 10.5, 29.0], "elements": "Si O O Si O O O O O O O O O O Si O O O O Si O Si O Si O O O Si O O Si O Si Si O O O O O Si O O Si Si Si Si Si O O O O O O Si Si O O O Si Si Si Si O O O O O O Si Si O O O O O Hf O O Hf Hf O O O Hf Hf O Hf O Hf O O Hf O O O O O O O O O O Hf Hf O Hf O Hf Hf Hf O O Hf O O O O O O O O Hf O O O O O O Hf O O Hf O Hf Hf O Hf O Hf Hf Hf O O O Y O O O O Y B O O O O Y B B O Y O O O B", "tags": "01100000110010110111111101010010011001101110101111100110110000110000011012222112121222122211122222122121112111112111221112112121122211112221212211111111111111111111", "positions_angstrom": [[5.218, 5.362, 8.038], [10.162, 4.178, 12.046], [7.966, 3.94, 9.199], [4.324, 3.213, 6.149], [1.137, 1.319, 5.965], [6.629, 0.207, 6.167], [0.399, 10.289, 8.119], [4.559, 6.758, 7.479], [1.196, 4.557, 9.846], [2.275, 3.763, 12.971], [2.836, 3.386, 5.507], [2.194, 7.564, 6.695], [1.091, 8.398, 9.888], [7.838, 1.337, 8.284], [1.154, 3.022, 9.341], [2.63, 8.132, 12.284], [4.456, 1.588, 6.278], [9.151, 9.248, 9.955], [6.434, 6.526, 11.628], [2.06, 2.313, 12.224], [5.315, 5.623, 9.6], [4.646, 9.568, 9.395], [4.156, 10.385, 10.675], [7.588, 1.294, 12.103], [0.028, 6.51, 5.546], [1.9, 2.256, 10.6], [10.154, 7.907, 7.7], [1.204, 8.064, 11.47], [5.563, 3.87, 5.273], [4.366, 4.037, 7.571], [0.206, 5.212, 10.976], [4.326, 9.26, 6.326], [7.028, 4.199, 5.975], [8.591, 5.428, 8.912], [8.629, 7.697, 12.064], [3.38, 8.829, 8.691], [7.637, 2.713, 6.183], [7.541, 6.688, 9.074], [7.894, 2.253, 13.332], [1.472, 2.885, 6.243], [2.319, 5.938, 13.989], [8.205, 10.296, 12.238], [6.27, 6.884, 10.049], [0.607, 7.782, 6.376], [3.203, 6.753, 12.921], [0.201, 0.11, 6.498], [9.135, 9.154, 11.596], [4.749, 6.989, 13.649], [7.53, 8.063, 14.134], [0.18, 9.139, 12.145], [5.707, 8.396, 9.844], [1.792, 2.91, 7.835], [9.182, 0.542, 6.186], [5.369, 5.762, 12.575], [8.529, 2.416, 9.307], [9.522, 5.233, 7.596], [8.141, 1.886, 10.748], [3.428, 1.487, 12.622], [10.381, 8.952, 8.932], [7.81, 1.194, 6.683], [5.103, 0.162, 6.719], [3.623, 8.076, 7.265], [9.546, 5.884, 10.105], [10.138, 2.458, 9.15], [5.194, 0.178, 8.327], [0.514, 9.245, 5.662], [6.644, 5.122, 7.27], [0.252, 3.848, 5.77], [9.777, 5.136, 6.009], [4.567, 0.438, 12.12], [0.938, 6.482, 11.684], [8.309, 4.967, 5.287], [6.211, 8.041, 16.534], [5.749, 8.621, 21.612], [5.75, 5.902, 21.428], [2.252, 7.157, 23.009], [2.251, 5.903, 21.428], [5.704, 4.72, 17.696], [9.256, 6.209, 19.328], [5.747, 1.901, 23.001], [5.947, 1.305, 12.098], [3.997, 0.608, 23.366], [4.019, 9.993, 19.728], [7.498, 9.739, 21.898], [0.499, 4.494, 21.915], [2.246, 3.376, 21.619], [4.085, 8.485, 17.576], [7.495, 3.048, 23.435], [9.246, 1.901, 23.003], [9.248, 3.38, 21.622], [9.758, 3.06, 17.542], [4.087, 3.502, 17.867], [4.046, 2.101, 19.319], [7.498, 8.303, 23.431], [2.242, 0.653, 21.414], [9.253, 5.908, 21.434], [9.245, 0.654, 21.414], [2.251, 8.623, 21.611], [0.758, 9.999, 19.564], [0.496, 3.048, 23.437], [5.747, 0.65, 21.413], [5.884, 4.492, 13.326], [3.998, 4.491, 21.908], [2.388, 0.63, 19.284], [0.4, 4.696, 19.767], [5.919, 5.827, 19.377], [4.0, 8.305, 23.43], [2.041, 5.684, 19.259], [7.877, 3.714, 17.616], [0.905, 2.999, 16.572], [0.576, 7.132, 19.411], [3.981, 4.903, 19.692], [5.749, 7.155, 23.01], [6.672, 2.246, 18.324], [7.513, 7.133, 19.718], [5.423, 10.363, 17.571], [7.495, 0.607, 23.37], [4.002, 5.86, 23.382], [4.803, 9.772, 13.167], [9.15, 8.139, 18.154], [7.578, 3.648, 15.657], [4.0, 9.74, 21.894], [7.633, 4.623, 19.663], [0.912, 4.316, 14.904], [7.5, 5.86, 23.388], [2.145, 1.842, 17.644], [9.25, 8.626, 21.62], [7.213, 10.039, 19.76], [5.729, 0.917, 19.38], [5.749, 3.375, 21.616], [0.507, 5.861, 23.391], [2.245, 1.901, 23.002], [0.287, 8.224, 16.171], [7.207, 8.665, 18.392], [5.635, 8.696, 14.628], [2.584, 7.271, 18.007], [0.5, 9.742, 21.896], [0.494, 0.606, 23.371], [9.252, 7.158, 23.016], [0.79, 8.573, 18.016], [7.498, 4.494, 21.913], [2.282, 4.426, 17.586], [3.996, 3.049, 23.431], [0.503, 8.304, 23.43], [9.201, 3.927, 13.95], [3.895, 5.736, 11.849], [3.888, 8.891, 15.615], [8.888, 6.196, 13.961], [5.977, 0.297, 15.315], [8.898, 7.387, 15.975], [0.652, 1.665, 14.287], [4.415, 2.591, 16.107], [8.738, 5.645, 17.42], [7.716, 10.146, 16.908], [1.774, 1.532, 15.063], [3.433, 0.603, 15.941], [6.486, 10.503, 16.569], [1.821, 4.65, 13.937], [5.314, 7.645, 18.878], [6.056, 2.709, 14.552], [0.758, 1.596, 12.913], [10.09, 2.11, 14.989], [2.515, 9.855, 17.608], [8.331, 7.266, 13.328]]}, "run_times": ["melt and quench of 2 cells with the learned potential PET-MAD, 64 runs (164 atoms): 2,114 to 5,485 s each on 4 vCPUs (AMD EPYC, Intel Xeon).", "r²SCAN relaxation, 128 runs (164 atoms): 118 to 1,173 s each on 16 vCPUs (AMD EPYC, Intel Xeon).", "HSE06 single point, 4 runs (164 atoms): 602 to 1,145 s each on 16 vCPUs (Intel Xeon)."]}